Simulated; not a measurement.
{"formula": "SrSnO3", "space_group": "Pnma", "property": "point defect", "of": {"defect": "interstitial O"}, "method": {"name": "HSE06 supercell at one k-point, with the atoms held where r²SCAN left them after a search in PBEsol, and corrected for its size", "program": "VASP 6.6.1, with our DFT code for the band gap and the permittivities, and pydefect 0.10.1 for the correction", "known_error": "This sort of defect wasn't checked systematically, but donors' levels deeper than 0.1 eV were 0.3 eV from measured ones on average, and anion vacancies' 0.5 eV."}, "notes": ["Charges from +2 to −2 were calculated, in a supercell of 80 atoms whose images lie 11.4 Å apart. There, at one mean-value k-point, away from Γ, VASP relaxed 16 defect structures with PBEsol, and then, with r²SCAN, the best at each charge that the defect held. A relaxation stops, often at its first step in the second functional, once it is predicted to gain under 4 meV more in the first or 8 meV in the second, and that gain is counted. One that runs out of steps may have up to 50 meV left. The size correction (after Kumagai and Oba) uses a static permittivity of 14.5 to 17.0 by axis.", "Each charge's spin was chosen in PBEsol, at a k-point that splits degenerate levels, so a higher one may be the true one. Only its likeliest places were calculated, so a lower one may have been missed. Only the nearest neighbours are listed, so longer bonds may be left out.", "The remaining notes are on the crystal's structure and ground state.", "The gap in r²SCAN is typically 20 to 30% too narrow, by our tests."], "caution": "Some of these results are doubtful; see the notes after them.", "values": {"host_band_gap_eV": 3.53, "stable_charges": [1, 0, -2], "further_charges_may_be_stable": true, "transition_levels": [{"charges": "+1/0", "above_valence_band_eV": 0.79, "below_conduction_band_eV": 2.75}, {"charges": "0/-2", "above_valence_band_eV": 3.18, "below_conduction_band_eV": 0.35}]}, "structure": {"cell": {"a": 5.73, "b": 8.087, "c": 5.721}, "sites": [["Sr", "4c", 0.0268, 0.25, 0.4944], ["Sn", "4a", 0, 0, 0], ["O", "4c", 0.4865, 0.25, 0.5673], ["O", "8d", 0.2178, 0.5354, 0.7174]], "relaxed_in": "r²SCAN", "starting_structure": "a measured one from the Crystallography Open Database"}, "ground_state": {"method": "r²SCAN", "program": "our DFT code", "energy_above_hull_meV_per_atom": 0, "magnetic_order": "none"}, "notes_on_the_results": {"notes": ["VASP then ran HSE06 on five of the defect's structures and on the perfect cell, with the atoms held. Those are the states that were stable in r²SCAN or might become so, and the hybrid hasn't tested any other charge. The valence-band top is the perfect cell's highest level, moved by r²SCAN's step from its k-point to the true top, and the gap of 3.5 eV is HSE06's by our DFT code. These values leave out spin–orbit coupling, which hardly changes the ground state's gap.", "The study in r²SCAN has these doubts. At a charge of +2, but for the move of the valence-band top to HSE06's, holes are bound hardly more deeply than in the perfect crystal, if at all, and may lie on the host. So that charge isn't counted. Whether a charge more positive than +1 is stable isn't known, since that turns on an energy that this method can't give. The hybrid ran only on its structures, so a level beside a charge of +2 isn't settled here either.", "As the Fermi level rises through the gap, the defect's charge goes from +1 to 0, then −2. (+1/0) lies 0.79 eV above the valence-band top and 2.75 eV below the conduction-band bottom. (0/−2) lies 3.18 eV above the valence-band top and 0.35 eV below the conduction-band bottom. It takes more than one electron at once (negative U), and there the charge −1 lies 0.32 eV higher.", "Counting from the valence-band top, the study from r²SCAN's energies, in the same gap, has (+2/+1) at 0.14 eV; (+1/0) at 0.98 eV; (0/−2) at 3.09 eV. Not all of that study's levels are settled.", "At a charge of −2, it has 2 Sn at 2.10 to 2.13 Å, 2 Sr at 2.33 to 2.38 Å and 3 O at 2.39 to 2.51 Å, and one O atom has moved 0.9 Å away from it. At a charge of 0, it has 1 O at 1.49 Å, and one O atom has moved 0.7 Å away from it. At a charge of +1, with one unpaired electron and 74% of the atoms' spin on two O, it has 1 O at 1.36 Å, and one O atom has moved 0.7 Å away from it.", "At a charge of +1, HSE06 leaves a force of 1.7 eV/Å, net of any in the perfect cell, on an atom, so that state might gain up to some tenths of an eV by relaxing.", "HSE06 often makes so wide a gap too narrow, by a few tenths of an eV or, in the widest, by over 2 eV, so levels may lie further from one edge or both than is given, and one just inside the true gap may be missed."]}, "run_times": {"this_property": ["Our DFT code, r²SCAN single point (20 atoms, 36 k-points): 25 s on 4 vCPUs (Intel Xeon Platinum 8259CL).", "Our DFT code, HSE06 single point (20 atoms, 32 k-points): 49 s on 16 vCPUs (AMD EPYC).", "Our DFT code, r²SCAN single point with band energies (20 atoms, 64 k-points, bands at 4 k-points): 11 s on 16 vCPUs (AMD EPYC).", "Our DFT code, r²SCAN DFPT Γ-point phonons, permittivity and Born charges with their ground state (20 atoms, 72 k-points, further k-points of its own for the field's response): 73 s on 16 vCPUs (Intel Xeon).", "pydefect, finite-size charge corrections, 19 runs: 2 to 5 s each on 4 vCPUs, summing to 45 s.", "Its runs, timed or not, include those on the perfect crystal, and the semilocal search for the defect's structures."]}}